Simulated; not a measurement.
{"formula": "Ca4Cu3Zn2P5", "space_group": "P6_3/mmc", "property": "electric field gradients and quadrupole couplings", "method": {"name": "r²SCAN", "program": "dft", "known_error": "In our tests on 74 crystals, 83 quadrupole couplings of various elements lay typically 10% from the measured ones, and within 25% four times in five, though small ones can be far off."}, "notes": ["The gradients are for atoms at rest. Vzz is the tensor's principal value of largest size. A coupling is the size of eQVzz/h, for the isotope's tabulated quadrupole moment Q (Stone, IAEA, INDC(NDS)-0833, 2021). A site's number counts its element's sites in the structure's order."], "caution": "The crystal's structure or ground state is in some doubt; see the notes after the results.", "structure": {"cell": {"a": 4.013, "c": 37.248}, "sites": [["Ca", "4e", 0, 0, 0.0914], ["Ca", "4e", 0, 0, 0.1971], ["Cu", "2c", "1/3", "2/3", 0.25], ["Cu", "4f", "1/3", "2/3", 0.6438], ["Zn", "4f", "1/3", "2/3", 0.0244], ["P", "2d", "1/3", "2/3", 0.75], ["P", "4f", "1/3", "2/3", 0.1442], ["P", "4f", "1/3", "2/3", 0.5432]], "relaxed_in": "r²SCAN", "starting_structure": "a measured one from the Crystallography Open Database"}, "values": {"sites": {"Ca1": {"Vzz_1e21_V_per_m2": -0.34, "asymmetry": 0.0, "isotope": "43Ca", "quadrupole_coupling_size_MHz": 0.332, "highest_NQR_line_MHz": 0.071}, "Ca2": {"Vzz_1e21_V_per_m2": -0.61, "asymmetry": 0.0, "isotope": "43Ca", "quadrupole_coupling_size_MHz": 0.603, "highest_NQR_line_MHz": 0.129}, "Cu1": {"Vzz_1e21_V_per_m2": 11.8, "asymmetry": 0.0, "Vzz_axis": "along c", "isotope": "63Cu", "quadrupole_coupling_size_MHz": 62.8, "highest_NQR_line_MHz": 31.4}, "Cu2": {"Vzz_1e21_V_per_m2": 11.5, "asymmetry": 0.0, "Vzz_axis": "along c", "isotope": "63Cu", "quadrupole_coupling_size_MHz": 61.1, "highest_NQR_line_MHz": 30.5}, "Zn": {"Vzz_1e21_V_per_m2": 1.66, "asymmetry": 0.0, "isotope": "67Zn", "quadrupole_coupling_size_MHz": 4.9, "highest_NQR_line_MHz": 1.47}, "P1": {"Vzz_1e21_V_per_m2": -0.93, "asymmetry": 0.0}, "P2": {"Vzz_1e21_V_per_m2": -1.11, "asymmetry": 0.0}, "P3": {"Vzz_1e21_V_per_m2": -0.41, "asymmetry": 0.0}}}, "ground_state": {"method": "r²SCAN", "program": "dft", "energy_above_hull_meV_per_atom": 0, "magnetic_order": "none"}, "notes_on_the_results": {"notes": ["By Löwdin's projections, Cu1's d orbitals hold 9.74 electrons, and dxy + dx²−y² − (dxz + dyz)/2 − dz² is −0.04, with z along the axis of Vzz; Cu2's d orbitals hold 9.74 electrons, and dxy + dx²−y² − (dxz + dyz)/2 − dz² is −0.04, with z along the axis of Vzz. These counts move charge from anions to cations, so they compare only between sites with like neighbours, and to about 0.03 electron. A positive imbalance makes Vzz more positive, but uneven p orbitals, which aren't counted, often outweigh it.", "The remaining notes are on the crystal's structure and ground state.", "In r²SCAN, a gap as narrow as this crystal's is often half the real one, or less."]}, "run_times": {"this_property": ["r²SCAN single point with electric field gradients (28 atoms, 81 k-points): 15 s on 4 vCPUs (AMD EPYC).", "r²SCAN single point (28 atoms, 81 k-points): 25 s on 4 vCPUs (AMD EPYC).", "Together these used 2.7 vCPU-minutes."]}}